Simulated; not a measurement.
{"title": "GeF₂ leaving (*Ge)₂GeF₂, on Ge(100)-(2×1), with one F on each dimer atom (after 1 F₂)", "sort": "desorption of a product", "process": "chemical etching, by neutral molecules or atoms in a vacuum, with no ions, light or solvent", "equation": "(*Ge)₂GeF₂ → the surface without it + GeF₂(g)", "notation": "A star marks an atom that is bound to the rest of the solid, a dot a dangling bond, and (g) one molecule or atom in the gas.", "surface": "Ge(100)-(2×1), with one F on each dimer atom. It was made from the H-ended face, with F in place of each H. The surface had already been through (*Ge)₂(*GeF)GeF + F₂(g) → (*Ge)₂GeF₂ + *GeF₂. Each earlier step gave the lowest such product that a search found, whatever its barrier.", "series": [{"series": "A surface atom desorbs with its end groups (the atom's end groups: F₂; the atom's bonds to the solid: 2; the earlier steps: 1 × F₂; what leaves with it: F₂)", "what_changes": "the surface and its site", "here": "Ge(100)-(2×1), with one F on each dimer atom; site 1; (*Ge)₂GeF₂"}, {"series": "A surface atom desorbs with its end groups (the surface: Ge(100)-(2×1), with one X on each dimer atom; the site: 1; the atom's end groups: X₂; the atom's bonds to the solid: 2; the earlier steps: 1 × X₂; what leaves with it: X₂)", "what_changes": "the halogen X", "here": "F"}], "method": {"slab": "The slab was cut from the bulk crystal, with 7 atomic layers and an H-capped back. The lowest 2 layers and their H are held. For this record DFT relaxed all but the 32 held atoms of the slab's 82 (Ge₅₆H₁₆F₁₀), in a periodic cell of 11.31 by 11.31 Å at 90° (1.28 nm²) that is 25 Å high. The cell's sides and the held atoms' places were set beforehand, with our DFT code, another plane-wave PAW code.", "dft": "Plane-wave PAW DFT in VASP 6.6.1, with a cutoff of 500 eV, a 2×2 mesh of k-points shifted from Γ by 0.5 and 0.5 of a step, Gaussian smearing of 0.01 eV and a dipole correction. Each gas is one molecule in a box, at the same cutoff. The PAW datasets are VASP's F_GW_new, Ge_GW, Ge_d and H_GW, whose projectors are applied in real space on slabs. Of an element's two, the one with the d shell as valence is for its atoms in the bonds that the search named, those that leave, those bound to N, O or F before the step, and a gas's. Structures were converged on r²SCAN+rVV10's own forces, to 0.03 eV/Å unless a doubt says otherwise, by our optimiser, in which a learned potential only chooses the next point. Each energy is then a single point from a fresh start, with its total moment held at a whole number. Where a closed shell on a slab had orbitals that polarise easily, or a narrow gap, a start with opposed moments was tried too, and a triplet if that won, if the gap was narrow or, in r²SCAN+rVV10, if one atom had filled and empty levels close together. A molecule with a small gap was tried at other total moments. Other methods began from r²SCAN+rVV10's moments, and on a slab kept an open shell's total. The lowest state is given, and that search can miss a lower one. The values in HSE06-D3(BJ), rev-vdW-DF2 and RPBE are such single points on r²SCAN+rVV10's structures, and not those methods' own minima or saddles. RPBE has no dispersion term, so can put a state that dispersion binds, as it does a large adsorbed molecule, far too high. Short launches in RPBE start each run, seed its spins, and print the charges of r²SCAN+rVV10's orbitals, which they then hold still. Their energies and forces, of which VASP can warn, aren't used. HSE06's exact exchange is on VASP's coarser grid (PRECFOCK = Fast), which by an estimate puts about 1% of such cases off by 0.02 to 0.05 eV, or over 10% of a small value.", "search": "Paths were searched with the potential PET-MAD (PET-MAD-S 1.6, learned from r²SCAN without spin), with D3(BJ) added. From 2 choices of reacting atoms it relaxed 240 poses with the bonds half made, tried to climb from 40 of them to saddles, and drove the bonds from 78 other starts, and found 0 paths. The choices were of these sorts: directly; with its two neighbours drawn together. A path, or another reaction altogether, may exist. Beside those counts, a second search from 37 new starts, with another learned potential, offered DFT no further path. The lowest product was also sought by a second search, from new starts.", "zero_point_terms": "They are harmonic, from the vibrations of 11 atoms at and around the reacting bonds, with all the others held. DFT's are from central differences of 0.03 Å, which soften the turning of an X–H, so that a free H₂'s or HF's reads up to about 200i cm⁻¹. "}, "known_errors": ["Against seven measured activation energies of eliminations from silanes, halodisilanes and germanes in the gas, r²SCAN+rVV10 with zero-point terms was off by 0.18 eV on average (8%), and missed our mark on the changes between like reactions (0.28 eV off, or about 100% of their mean size). On those molecules ωB97M-V (7%) and CCSD(T) (5%) met our marks. Taking SiF₂, SiCl₂, GeCl₂ or GeBr₂ out of a whole dimer on a perfect (100) terrace needed about twice the energy that their measured desorption temperatures imply (2.1 eV or 93% more, for an assumed prefactor of 10¹⁴ per second), which missed our mark, so a real face probably loses them by another route. These checks, and any counts of repeated searches, are from calculations in our DFT code, another code. The quickest 26 of 28 steps that were searched afresh in both codes had the same sort of outcome, though in one a search found only a part of the path. Their r²SCAN+rVV10 barriers and other energies differed by a mean 0.018 eV (under 2%), and by at most 0.05 eV but for two reaction energies (0.13 and 0.28 eV), whose searches probably found different products. The other 2 weren't compared.", "In a random 44 steps with a whole barrier, a harder search from another seed moved that by a mean 0.04 eV (3%), and lowered no highest saddle by over 0.05 eV, but in two it found only a barrier 0.3 or 0.5 eV (5 or 48%) higher. Of eight with a partial or stray path, it lowered one by 1.05 eV (75% of those barriers' mean). Of 11 with no barrier, it gave a saddle in one. ", "Energies are electronic ones, extrapolated to no smearing, with no zero-point, thermal or entropy terms and no spin–orbit coupling. They hold for this slab and coverage, and the slab's size wasn't varied for this case.", "A surface that earlier steps prepared may not be in its lowest form. "], "reacting_bonds": {"mechanism_searched": "The reacting Ge atom and its F₂ are drawn away from every atom that holds them.", "where_the_product's_search_began": "directly", "bonds_to_break": ["Ge49–Ge41", "Ge49–Ge42"]}, "outcome": "No path for this step was found, so the barrier is unknown. The search ended thus: “The search with the potential found no path.” The product is the lowest that a separate search with the potential found, relaxed by DFT.", "values": [{"quantity": "barrier", "definition": "No path was found.", "eV": null}, {"quantity": "reaction energy", "definition": "The energy of the products apart less that of the surface before the step. It's negative where the step releases energy. The surface after is the lowest of 2 relaxed forms.", "eV": {"r²SCAN+rVV10": 2.13, "HSE06-D3(BJ)": 2.15, "rev-vdW-DF2": 1.3, "RPBE": 0.44}, "agreement": "The slab's 3 methods with dispersion agree on the sign, and span 0.85 eV, or 40% of r²SCAN+rVV10's value. RPBE, without dispersion, has the same sign as r²SCAN+rVV10.", "zero_point_term_to_add_eV": {"r²SCAN+rVV10": -0.08}}], "states": {"about": "All of these are r²SCAN+rVV10's, unless a key names another method. An atom's number is its place in the cell, and a bonded neighbour is any atom within about 1.3 times the sum of the covalent radii, which at a saddle can be a mere contact. Energies count from the surface before the step, with any arriving gas far away. A slab's gap and edges are those of the whole thin slab at its k-points, surface states and underside included, so they aren't the material's own. Those points omit Γ, so they can overstate even the slab's gap, and serve only to compare states. Where a molecule has no bound empty level, its LUMO is a state of its box. The dipole is the whole cell's, and is positive where its positive end is on top. Bader's charges are left out where their basins were doubtful, and on a slab with covalent bonds between like atoms, where their signs can mislead. Hirshfeld's are on another scale, and are usually several times smaller. ", "in_order": [{"state": "the surface before the step", "is": "a minimum", "energy_eV": 0.0, "lengths_Å": {"Ge49–Ge41": 2.42, "Ge49–Ge42": 2.42}, "bonded_neighbours_Å": {"Ge41": "Ge49 2.42, Ge56 2.45, Ge33 2.45, Ge36 2.45", "Ge42": "Ge49 2.42, Ge50 2.44, Ge34 2.45, Ge37 2.45", "Ge49": "F73 1.73, F81 1.78, Ge41 2.42, Ge42 2.42"}, "hirshfeld_charges_e": {"Ge41": -0.01, "Ge42": -0.01, "Ge49": 0.36}, "gap_eV": {"r²SCAN+rVV10": 1.36, "HSE06-D3(BJ)": 1.75}, "band_edges_from_the_vacuum_eV": {"r²SCAN+rVV10": {"highest_filled": -7.32, "lowest_empty": -5.97}, "HSE06-D3(BJ)": {"highest_filled": -7.62, "lowest_empty": -5.87}}, "dipole_e_Å": -1.81}, {"state": "the surface after the step", "is": "a minimum", "bonded_neighbours_Å": {"Ge41": "Ge36 2.47, Ge33 2.50, Ge56 2.58, Ge42 3.04", "Ge42": "Ge37 2.47, Ge34 2.50, Ge50 2.59, Ge41 3.04"}, "hirshfeld_charges_e": {"Ge41": 0.04, "Ge42": 0.04}, "gap_eV": {"r²SCAN+rVV10": 0.39, "HSE06-D3(BJ)": 0.69}, "band_edges_from_the_vacuum_eV": {"r²SCAN+rVV10": {"highest_filled": -7.22, "lowest_empty": -6.83}, "HSE06-D3(BJ)": {"highest_filled": -7.49, "lowest_empty": -6.8}}, "dipole_e_Å": -1.67, "other_bonds_since_the_reactants": "Ge41–Ge42 formed"}, {"state": "the leaving gas", "is": "a molecule of GeF₂", "bonded_neighbours_Å": {"Ge49": "F73 1.75, F81 1.75"}, "hirshfeld_charges_e": {"Ge49": 0.52}, "homo_lumo_gap_eV": {"r²SCAN+rVV10": 4.81, "HSE06-D3(BJ)": 5.7}}]}, "structures": {"about": "Positions in Å of the reacting groups and the atoms that hold them, with the vacuum along +z. The minima and saddles are r²SCAN+rVV10's. The slab is periodic in its plane, so two bonded atoms may be printed a cell apart.", "the surface before the step": "Ge33 2.78 5.65 12.66; Ge34 5.66 8.54 12.66; Ge36 5.69 2.86 12.53; Ge37 8.46 5.62 12.53; Ge41 4.21 4.17 13.98; Ge42 7.15 7.11 13.97; Ge49 5.75 5.57 15.21; Ge50 9.01 7.98 15.29; Ge56 3.33 2.31 15.29; F73 5.00 6.32 16.57; F81 6.90 4.42 15.92", "the surface after the step": "Ge33 2.87 5.67 12.71; Ge34 5.64 8.44 12.72; Ge36 5.70 2.91 12.50; Ge37 8.40 5.62 12.50; Ge41 4.64 4.52 14.05; Ge42 6.79 6.67 14.05; Ge50 8.78 7.77 15.28; Ge56 3.54 2.53 15.28"}, "run_times": ["r²SCAN+rVV10 relaxation in VASP, with the learned potential PET-MAD choosing the steps (80 atoms): 1,267 s on 16 vCPUs (AMD EPYC).", "r²SCAN+rVV10 single point in VASP, after a rough start in RPBE, 10 runs (79 to 82 atoms): 318 to 3,608 s each on 32 vCPUs (AMD EPYC, Intel Xeon).", "search for the lowest product with the learned potential PET-MAD and D3(BJ), 2 runs (82 atoms): 83 to 266 s each on 16 vCPUs (AMD EPYC, Intel Xeon).", "r²SCAN+rVV10 relaxation in VASP, with the learned potential PET-MAD choosing the steps, 8 runs (79 to 82 atoms): 521 to 1,308 s each on 32 vCPUs (AMD EPYC, Intel Xeon).", "r²SCAN+rVV10 relaxation of a molecule in VASP, with the learned potential PET-MAD choosing the steps, 2 runs (2 to 3 atoms): 123 to 132 s each on 8 vCPUs (AMD EPYC).", "r²SCAN+rVV10 single point of a molecule in VASP, after a rough start in RPBE, 2 runs (2 to 3 atoms): 88 to 95 s each on 8 vCPUs (AMD EPYC, Intel Xeon).", "relaxations with the learned potential PET-MAD and D3(BJ) (82 atoms): 136 s on 8 vCPUs (AMD EPYC).", "search for the step's paths with the learned potential PET-MAD and D3(BJ), 2 runs (82 atoms): 2,812 to 3,774 s each on 16 vCPUs (AMD EPYC).", "starts for a second search with the learned potential PET-MAD and D3(BJ), 2 runs (82 atoms): 139 to 305 s each on 8 vCPUs (AMD EPYC, Intel Xeon).", "searches for saddles and their ends with a learned potential, and not DFT, 2 runs (82 atoms): 75 to 141 s each on one shared H100.", "single points on a second search's paths with the learned potential PET-MAD and D3(BJ) (82 atoms): 44 s on 4 vCPUs (AMD EPYC).", "r²SCAN+rVV10 search for saddles and their ends in VASP, with the learned potential PET-MAD choosing the steps (82 atoms): 86,699 s on 32 vCPUs (AMD EPYC).", "first guesses at the step's saddles with the learned potential PET-MAD and D3(BJ) (82 atoms): 168 s on 16 vCPUs (Intel Xeon).", "relaxations with a learned potential, and not DFT (79 atoms): 9 s on one shared H100.", "checks of the proposed structures with the learned potential PET-MAD and D3(BJ) (82 atoms): 18 s on 8 vCPUs (AMD EPYC).", "rev-vdW-DF2 single point of a molecule in VASP, after a rough start in RPBE (3 atoms): 48 s on 8 vCPUs (Intel Xeon).", "RPBE single point of a molecule in VASP, after a rough start in RPBE (3 atoms): 22 s on 8 vCPUs (AMD EPYC).", "HSE06-D3(BJ) single point of a molecule in VASP, after a rough start in RPBE (3 atoms): 33 s on 8 vCPUs (AMD EPYC).", "rev-vdW-DF2 single point in VASP, after a rough start in RPBE, 2 runs (79 to 82 atoms): 300 to 1,189 s each on 16 vCPUs (AMD EPYC).", "RPBE single point in VASP, after a rough start in RPBE, 2 runs (79 to 82 atoms): 237 to 1,080 s each on 16 vCPUs (AMD EPYC).", "HSE06-D3(BJ) single point in VASP, after a rough start in RPBE, 2 runs (79 to 82 atoms): 2,169 to 4,916 s each on 32 vCPUs (AMD EPYC).", "r²SCAN+rVV10 force constants by finite differences in VASP, 2 runs (79 to 82 atoms): 5,393 to 7,091 s each on 32 vCPUs (AMD EPYC).", "r²SCAN+rVV10 force constants by finite differences in VASP (3 atoms): 472 s on 8 vCPUs (AMD EPYC)."]}